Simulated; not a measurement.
{"formula": "Na2BaV2O7", "space_group": "R32", "property": "electric field gradients and quadrupole couplings", "method": {"name": "r²SCAN", "program": "dft", "known_error": "In our tests on 74 crystals, 83 quadrupole couplings of various elements lay typically 10% from the measured ones, and within 25% four times in five, though small ones can be far off."}, "notes": ["The gradients are for atoms at rest. Vzz is the tensor's principal value of largest size. A coupling is the size of eQVzz/h, for the isotope's tabulated quadrupole moment Q (Stone, IAEA, INDC(NDS)-0833, 2021). A site's number counts its element's sites in the structure's order.", "The remaining notes are on the crystal's structure and ground state.", "In a chromate or an alkali metal's vanadate, the gap in r²SCAN can be too wide, as four were by 15 to 23% in our tests."], "values": {"sites": {"Na": {"Vzz_1e21_V_per_m2": 2.29, "asymmetry": 0.0, "Vzz_axis": "along c", "isotope": "23Na", "quadrupole_coupling_size_MHz": 5.77, "highest_NQR_line_MHz": 2.88}, "Ba": {"Vzz_1e21_V_per_m2": -6.68, "asymmetry": 0.0, "isotope": "137Ba", "quadrupole_coupling_size_MHz": 38.1, "highest_NQR_line_MHz": 19.1}, "V": {"Vzz_1e21_V_per_m2": 3.03, "asymmetry": 0.0, "isotope": "51V", "quadrupole_coupling_size_MHz": 3.81, "highest_NQR_line_MHz": 0.817}, "O1": {"Vzz_1e21_V_per_m2": 4.58, "asymmetry": 0.0, "isotope": "17O", "quadrupole_coupling_size_MHz": 2.83, "highest_NQR_line_MHz": 0.85}, "O2": {"Vzz_1e21_V_per_m2": -1.98, "asymmetry": 0.74, "isotope": "17O", "quadrupole_coupling_size_MHz": 1.23, "highest_NQR_line_MHz": 0.339}}}, "structure": {"cell": {"a": 5.831, "c": 23.851}, "sites": [["Na", "6c", 0, 0, 0.2392], ["Ba", "3a", 0, 0, 0], ["V", "6c", 0, 0, 0.425], ["O", "3b", 0, 0, 0.5], ["O", "18f", 0.0013, 0.2748, 0.5976]], "relaxed_in": "r²SCAN", "starting_structure": "a calculated one from the Alexandria database"}, "ground_state": {"method": "r²SCAN", "program": "dft", "energy_above_hull_meV_per_atom": 80, "magnetic_order": "none"}, "run_times": {"this_property": ["r²SCAN single point with electric field gradients (12 atoms, 196 k-points): 29 s on 4 vCPUs (Intel Xeon)."]}}